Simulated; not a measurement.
{"formula": "CaLaY2", "space_group": "R-3m", "property": "electric field gradients and quadrupole couplings", "method": {"name": "r²SCAN", "program": "dft", "known_error": "These runs use the DFT code's usual PAW data, as the ground state did."}, "notes": ["The gradients are for atoms at rest. Vzz is the tensor's principal value of largest size. A coupling is the size of eQVzz/h, for the isotope's tabulated quadrupole moment Q (Stone, IAEA, INDC(NDS)-0833, 2021).", "The gradients are those of the magnetic state, whose order, uneven filling of the orbitals or slight distortion can give a site a gradient or an asymmetry that the structure's symmetry forbids. Where it makes a site's atoms differ, the largest is given. An NQR line leaves out the hyperfine field of that order, which would split it."], "caution": "Some of these results are doubtful; see the notes after them.", "values": {"sites": {"Ca": {"Vzz_1e21_V_per_m2": -1.97, "asymmetry": 0.0, "isotope": "43Ca", "quadrupole_coupling_size_MHz": 1.95, "highest_NQR_line_MHz": 0.417}, "La": {"Vzz_1e21_V_per_m2": -1.98, "asymmetry": 0.0, "Vzz_axis": "along c", "isotope": "139La", "quadrupole_coupling_size_MHz": 9.84, "highest_NQR_line_MHz": 2.11}, "Y": {"Vzz_1e21_V_per_m2": 1.8, "asymmetry": 0.0}}}, "structure": {"cell": {"a": 3.697, "c": 36.749}, "sites": [["Ca", "3a", 0, 0, 0], ["La", "3b", 0, 0, 0.5], ["Y", "6c", 0, 0, 0.2468]], "relaxed_in": "r²SCAN", "starting_structure": "a calculated one from the Alexandria database"}, "ground_state": {"method": "r²SCAN", "program": "dft", "energy_above_hull_meV_per_atom": null, "magnetic_order": "ferromagnetic", "kind_of_order_is_decided_in_this_method": false}, "notes_on_the_results": {"notes": ["At Ca and Y, a coarser mesh of k-points may change the gradient by up to a quarter, or by 0.04 × 10²¹ V/m² where it is small.", "The remaining notes are on the crystal's structure and ground state.", "The magnetic order is undecided, since a rougher run with opposed spins, which are slight within the atomic spheres, ended near or below parallel spins and wasn't followed up. DFT often gives a metal weak moments that the real one lacks, so this one's may not be real.", "We don't give the energy above the hull, which is in doubt."]}, "run_times": {"this_property": ["r²SCAN single point with electric field gradients (4 atoms, 8,192 k-points, spin-polarised): 4.3 min on 16 vCPUs (Intel Xeon).", "r²SCAN single point with electric field gradients on a coarser k-mesh as a check (4 atoms, 3,125 k-points, spin-polarised): 13 min on 4 vCPUs (Intel Xeon).", "Together these used 2.0 vCPU-hours."]}}